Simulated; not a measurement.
{"formula": "Ti2NbPt", "space_group": "Ama2", "property": "Bader charges", "method": {"name": "r²SCAN, with Bader's analysis of the density", "program": "our DFT code", "known_error": "In our tests on over 100 crystals, our DFT code's and VASP's mean charges of an element differed by 0.01 e in the median, and by about 0.3 e at most, in perchlorates, where our DFT code's match a calculation with all the electrons."}, "notes": ["Sites are numbered by element in the order of the structure's list, and are given only where an element's atoms differ by 0.05 e or more.", "A Bader charge is not an oxidation state: in a salt it's usually smaller, and in an alloy it also counts how the atoms share the space.", "Our own script averages the atoms' charges, and gives any maximum of the density on a bond between two like atoms of a non-metal or metalloid to those atoms.", "Electrons between the atoms, as in an electride, count as an atom's unless the density has a maximum there.", "The values leave out spin–orbit coupling."], "caution": "The crystal's structure or ground state is in some doubt; see the notes after the results.", "structure": {"cell": {"a": 5.122, "b": 7.149, "c": 7.136}, "sites": [["Ti", "4a", 0, 0, 0], ["Ti", "4b", 0.25, 0.1232, 0.3698], ["Nb", "4b", 0.25, 0.3731, 0.1201], ["Pt", "4b", 0.25, 0.2505, 0.7463]], "relaxed_in": "r²SCAN", "starting_structure": "a calculated one from the Open Quantum Materials Database"}, "values": {"mean_charges_e": {"Ti": 1.09, "Nb": 0.36, "Pt": -2.55}, "charges_of_unlike_sites_e": {"Ti1": 1.04, "Ti2": 1.14}, "mean_basin_volumes_Å3": {"Ti": 11.2, "Nb": 16.9, "Pt": 26.1}}, "ground_state": {"method": "r²SCAN", "program": "our DFT code", "energy_above_hull_meV_per_atom": 0, "magnetic_order": "antiferromagnetic"}, "notes_on_the_results": {"notes": ["The remaining notes are on the crystal's structure and ground state.", "DFT often gives a metal weak moments that the real one lacks, so this one's may not be real.", "Spin–orbit coupling takes the ground state's density of states at the Fermi level from 0.59 to 0.74 per eV per atom. So large a change may come from a sharp peak, and is then unreliable.", "Spin–orbit coupling takes the ground state's largest spin moment from 0.37 to 0.15 μB."]}, "run_times": {"this_property": ["Our DFT code, r²SCAN single point with Bader charges, 2 runs (16 atoms, 384 k-points, spin-polarised): 81 s to 2.8 min each on 16 vCPUs (AMD EPYC)."]}}